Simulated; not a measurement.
{"series": "CH3OH* → CH2OH* + H* on Rh(211)", "what_changes": "the layer that covers the face", "about": "These values are gathered from the members' own records, and the series may have further members that aren't given here. A pair of members is compared in the methods that have both. The methods disagree on it if two put it in opposite orders, each by more than any stated margin, and it's otherwise too close to tell if one is within that margin. Signs are counted likewise. A percentage is null where the mean size is within the margin. Agreement between methods doesn't show that they're right.", "quantities": [{"quantity": "the top above the free molecule, in eV", "methods_and_checks": ["Plane-wave PAW DFT. rev-vdW-DF2 made the structures and vibrations, from starts that learned potentials proposed, and r²SCAN+rVV10, optB88-vdW and RPBE are single points on those structures. optB88-vdW is close kin to rev-vdW-DF2, so their agreement shows little. RPBE has no dispersion, so it binds large fragments too weakly, to the slab and to each other. A star marks what is adsorbed. Energies are electronic, with no zero-point energy unless they say so. PET-MAD ran with D3 dispersion. A covered cell keeps its whole layer, and no barrier to getting through that is counted. Against 15 barriers of small molecules on Ru, Rh, Ir and NiAl, derived from measurements (three are those of functionals that match molecular beams, one of them RPBE), the mean absolute error was 0.41 eV (46% of the mean size) in rev-vdW-DF2, 0.50 (55%) in r²SCAN+rVV10, 0.35 (39%) in optB88-vdW and 0.16 (18%) in RPBE. On average rev-vdW-DF2 put the 7 from the gas 0.56 eV (77%) too low, the 5 splittings on the surface 0.29 eV (31%) too low and the 3 recombinations 0.28 eV (22%) too high. In rev-vdW-DF2, 29 differences between them of over 0.2 eV (0.87 on average) were 58% off, and 86% had the right sign. So rev-vdW-DF2 missed our pass mark (0.2 eV and 25%, with differences under 50% off and 85% right in sign). RPBE met it. Trends between faces are barely tested. No measured case had a halogen, a precursor or a large ligand, or was on Mo or a silicide. That check is of clean faces. Among spectators only two values were checked, water's binding among O on Ru and CO's barrier to burning among O on Rh (with 0.44 of a layer, against the measured 0.5), and the mean absolute error was 0.18 eV (20% of the mean size) in rev-vdW-DF2, 0.33 (37%) in r²SCAN+rVV10, 0.18 (21%) in optB88-vdW and 0.27 (30%) in RPBE. These are too few for a pass."], "members": [{"member": "none", "rev-vdW-DF2": -0.36, "r²SCAN+rVV10": -0.57, "optB88-vdW": -0.28, "RPBE": 0.48}, {"member": "(Cp)*, 3 in the cell, or 1.7 a nm² (Cp is cyclopentadienyl, C5H5)", "note": "Its own record lists doubts.", "rev-vdW-DF2": -0.2, "r²SCAN+rVV10": -0.39, "optB88-vdW": -0.13, "RPBE": 0.71}, {"member": "(EtCp)*, 3 in the cell, or 1.7 a nm² (EtCp is ethylcyclopentadienyl, C7H9)", "note": "Its own record lists doubts.", "rev-vdW-DF2": -0.22, "r²SCAN+rVV10": -0.41, "optB88-vdW": -0.16, "RPBE": 0.71}, {"member": "(MeCp)*, 3 in the cell, or 1.7 a nm² (MeCp is methylcyclopentadienyl, C6H7)", "note": "Its own record lists doubts. ", "rev-vdW-DF2": -0.26, "r²SCAN+rVV10": -0.44, "optB88-vdW": -0.2, "RPBE": 0.6}, {"member": "acac*, 3 in the cell, or 1.7 a nm² (acac is acetylacetonate, C5H7O2)", "note": "Its own record lists doubts.", "rev-vdW-DF2": -0.32, "r²SCAN+rVV10": -0.46, "optB88-vdW": -0.31, "RPBE": 0.37}, {"member": "hfac*, 3 in the cell, or 1.7 a nm² (hfac is hexafluoroacetylacetonate, C5HO2F6)", "note": "Its own record lists doubts. ", "rev-vdW-DF2": -0.65, "r²SCAN+rVV10": -0.91, "optB88-vdW": -0.58, "RPBE": 0.81}, {"member": "CH2CHCH2*, 3 in the cell, or 2.8 a nm²", "note": "Its own record lists doubts.", "rev-vdW-DF2": 0.1, "r²SCAN+rVV10": -0.11, "optB88-vdW": 0.15, "RPBE": 1.16}, {"member": "Cl*, 6 in the cell, or 5.6 a nm²", "note": "Its own record lists doubts.", "rev-vdW-DF2": 0.04, "r²SCAN+rVV10": -0.13, "optB88-vdW": 0.07, "RPBE": 0.95}, {"member": "CO*, 10 in the cell, or 9.4 a nm²", "note": "Its own record lists doubts.", "rev-vdW-DF2": 0.19, "r²SCAN+rVV10": 0.04, "optB88-vdW": 0.33, "RPBE": 1.56}], "agreement": {"margin": 0.05, "all methods but RPBE": {"on_each_member's_sign": {"agree": 6, "disagree": 2, "too_close_to_tell": 1}, "on_each_pair's_order": {"agree": 29, "disagree": 0, "too_close_to_tell": 7}}, "all methods": {"on_each_member's_sign": {"agree": 0, "disagree": 8, "too_close_to_tell": 1}, "on_each_pair's_order": {"agree": 24, "disagree": 6, "too_close_to_tell": 6}}, "r²SCAN+rVV10 against rev-vdW-DF2": {"on_each_member's_sign": {"agree": 6, "disagree": 1, "too_close_to_tell": 2}, "on_each_pair's_order": {"agree": 29, "disagree": 0, "too_close_to_tell": 7}, "mean_difference": -0.189, "mean_absolute_difference_as_percent_of_the_mean_size": 72.6, "mean_absolute_difference_in_changes_between_members_as_percent_of_their_mean_size": 13.6}, "optB88-vdW against rev-vdW-DF2": {"on_each_member's_sign": {"agree": 8, "disagree": 0, "too_close_to_tell": 1}, "on_each_pair's_order": {"agree": 33, "disagree": 0, "too_close_to_tell": 3}, "mean_difference": 0.0633, "mean_absolute_difference_as_percent_of_the_mean_size": 24.4, "mean_absolute_difference_in_changes_between_members_as_percent_of_their_mean_size": 13.0}, "RPBE against rev-vdW-DF2": {"on_each_member's_sign": {"agree": 2, "disagree": 6, "too_close_to_tell": 1}, "on_each_pair's_order": {"agree": 28, "disagree": 5, "too_close_to_tell": 3}, "mean_difference": 1.0, "mean_absolute_difference_as_percent_of_the_mean_size": 385.9, "mean_absolute_difference_in_changes_between_members_as_percent_of_their_mean_size": 92.2}}}]}